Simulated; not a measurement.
{"material": "amorphous SiO₂/largely crystalline HfO₂ with an oxide layer of 75% In and 25% V", "family": "dipole layers between amorphous silica and largely crystalline hafnia", "design": {"dopant": "In", "codopant": "V", "share": 25}, "added_cations_1e14_per_cm2": {"In": 5.44, "V": 1.81}, "method": "Learned potentials made this structure. NEP89 quenched the two films, and PET-MAD relaxed them, and then, with every mass set to 25 u, melted the middle of the stack at 5000 K, held it at 3200 K for 4.5 ps, cooled it to 1400 K in 9 ps and then to 100 K, and relaxed it. r²SCAN at 500 eV (PAW, Γ point, dipole correction) then relaxed it for up to 12 steps, towards 0.12 eV/Å. Atoms tagged 0 stayed where the potentials put them, and those tagged 2 moved as one body. The undoped stacks' and crystalline oxides' values were calculated beforehand in the DFT code, with the same PAW files. A threshold shift is the vacuum step of a blank, which is the same stack with a layer of HfO₂, less this stack's.", "check_against_measurements": "This method missed its check: for six elements, differences between mean shifts were 0.32 V off, where 0.25 was allowed and predicting no change gives 0.44. That supports a large change's direction, and not its size. The other quantities are unchecked. No measured shift was compared for In. No measured shift was compared for V.", "limits": "There is no silicon channel, gate metal or fixed charge, and the layer was put at the interface by hand. The potentials have no explicit long-range electrostatics. PET-MAD's energies favour large dipoles more than r²SCAN's do, so it probably exaggerates differences between layers. The slab's free faces can set its gap. The melt's height is fixed by an assumed volume for each oxide, which the added thickness mostly repeats.", "note": "This is one small glass. Its step scatters from glass to glass by 0.6 to 1.2 V, depending on the layer, so only the mean of many is a prediction. A state's shares are as the DFT code divides it among the atoms, and another division would give other shares.", "zero_of_the_shifts": "The blank only adds HfO₂ to HfO₂, which should shift nothing, yet its vacuum step lies 0.26 ± 0.05 V from that of the stack with no layer, for an unknown cause. So the zero of these shifts is unsure by about that much, and those from the blank were mostly more negative than the measured ones. This layer's mean shift is negative from the blank and positive from the stack with no layer, so the calculation doesn't show which way it moves a threshold.", "threshold_shift_of_all_cells_V": {"mean": -0.093, "standard_error": 0.066, "cells": 123, "mean_from_the_stack_with_no_layer": 0.174}, "r2SCAN": {"vacuum_step_hafnia_less_silica_eV": -1.69, "slab_gap_eV": 2.528, "highest_filled_state_shares": {"O": 0.95, "Si": 0.03, "Hf": 0.0, "In": 0.02, "V": 0.0}, "lowest_empty_state_shares": {"O": 0.3, "Si": 0.02, "Hf": 0.0, "In": 0.0, "V": 0.68}, "threshold_shift_V": -0.216, "largest_force_left_eV_per_angstrom": 0.108, "dopants": {"In": {"effective_coordination_number": 4.41, "oxygen_bond_angstrom": 2.088, "share_of_its_oxygens_on_Si": 0.24, "share_of_its_oxygens_on_Hf": 0.62}, "V": {"effective_coordination_number": 3.9, "oxygen_bond_angstrom": 1.709, "share_of_its_oxygens_on_Si": 0.38, "share_of_its_oxygens_on_Hf": 0.38}}, "Si_O_Si_bridges": 44, "oxygens_on_one_Si": 8, "O_O_bonds": 0}, "structure_from_the_learned_potentials": {"cell_angstrom": [10.5, 10.5, 30.0], "elements": "O O O O O Si O Si O O O O Si O Si O Si O Si O O O O Si O Si Si Si O Si O O O Si O Si Si O Si Si O O Si O O Si O Si O O O O O O O Si Si O O O O Si O O O O O O Si O O Si O Hf O O O O Hf Hf O O Hf O O Hf O O Hf O Hf O O O O O Hf O Hf O O O O O O O Hf O O O Hf Hf Hf O O Hf O Hf Hf O O O Hf Hf Hf O O O O O O Hf Hf Hf O O Hf O O O O O O Hf O O In O In O In O V In V In O O O O O O O O In O", "tags": "0001011101010110011000000001011011100000001011011100110001011111101111011222212112112211212122221211222212212112211212122211112221121112111112121111111111111111111111", "positions_angstrom": [[1.98, 3.914, 8.25], [7.871, 2.614, 8.368], [5.545, 5.747, 6.872], [4.902, 7.402, 10.267], [4.013, 0.08, 6.292], [1.303, 0.682, 12.529], [3.007, 6.009, 11.087], [1.488, 5.753, 11.608], [9.98, 6.447, 5.49], [6.811, 3.873, 13.185], [4.756, 4.007, 8.64], [5.068, 1.635, 9.736], [0.583, 4.335, 8.98], [6.124, 9.685, 10.605], [3.345, 9.011, 13.709], [0.914, 9.46, 9.23], [7.845, 2.907, 6.753], [9.135, 2.803, 13.469], [2.119, 10.44, 9.814], [8.814, 4.104, 6.232], [8.344, 1.584, 5.918], [6.611, 7.559, 8.549], [1.002, 4.284, 5.836], [5.262, 9.753, 6.908], [1.362, 9.98, 6.716], [8.335, 0.04, 6.44], [10.143, 5.045, 6.331], [8.94, 10.487, 11.752], [5.351, 8.254, 6.284], [5.443, 4.367, 12.536], [9.003, 8.972, 11.271], [2.798, 0.661, 8.544], [8.885, 5.363, 12.63], [4.94, 0.334, 10.684], [3.5, 10.058, 10.62], [9.176, 7.733, 6.129], [5.084, 4.227, 7.07], [10.095, 8.07, 7.425], [2.203, 3.553, 6.662], [0.196, 9.522, 7.781], [6.27, 3.27, 6.502], [4.989, 9.603, 8.495], [2.724, 3.323, 12.434], [9.394, 0.018, 7.695], [8.811, 1.005, 10.478], [4.567, 3.172, 10.006], [2.123, 1.965, 6.357], [4.248, 6.866, 11.624], [7.683, 0.077, 12.866], [5.559, 3.949, 10.985], [6.756, 10.362, 6.779], [8.835, 9.25, 5.511], [3.788, 8.122, 12.466], [5.136, 1.023, 12.188], [10.26, 2.956, 9.152], [2.582, 0.539, 6.944], [6.294, 7.138, 7.002], [2.204, 10.043, 13.21], [7.734, 7.048, 6.321], [5.264, 5.986, 12.535], [8.336, 3.456, 10.951], [8.343, 3.868, 12.557], [4.121, 3.679, 13.209], [1.664, 4.52, 12.652], [1.33, 0.793, 10.914], [10.331, 5.324, 7.933], [3.141, 3.076, 10.842], [0.686, 5.159, 10.332], [8.799, 2.487, 9.744], [10.206, 0.39, 12.785], [3.7, 4.014, 6.254], [5.718, 8.526, 9.502], [5.389, 3.39, 16.558], [1.782, 7.525, 22.982], [5.28, 0.842, 24.51], [0.032, 1.156, 22.683], [5.279, 3.649, 24.448], [3.975, 5.167, 19.139], [8.783, 2.275, 22.977], [7.169, 3.636, 17.09], [1.945, 10.279, 20.139], [1.78, 0.843, 24.505], [8.823, 1.302, 18.942], [8.821, 7.769, 20.88], [5.283, 8.902, 24.456], [5.283, 7.526, 22.986], [5.424, 10.324, 20.262], [2.553, 10.25, 17.3], [3.533, 10.191, 24.081], [1.704, 7.85, 20.884], [0.034, 10.193, 24.079], [5.313, 7.764, 20.858], [3.531, 1.157, 22.69], [8.782, 6.09, 24.507], [5.277, 6.089, 24.51], [7.036, 8.934, 22.505], [9.145, 9.175, 17.293], [0.032, 6.409, 22.688], [1.791, 1.0, 18.54], [7.021, 5.094, 18.736], [1.78, 6.089, 24.503], [3.531, 6.41, 22.687], [1.778, 3.65, 24.442], [7.031, 6.41, 22.694], [10.382, 10.378, 18.418], [3.525, 3.679, 22.492], [0.029, 4.938, 24.072], [9.289, 10.082, 15.627], [0.031, 8.93, 22.502], [8.839, 10.359, 20.528], [0.046, 3.759, 20.313], [3.528, 4.939, 24.074], [5.28, 2.275, 22.981], [8.824, 5.02, 20.636], [4.636, 6.63, 16.857], [7.033, 10.192, 24.086], [5.288, 2.983, 20.839], [1.78, 2.274, 22.974], [8.757, 6.46, 19.22], [1.785, 8.9, 24.451], [8.78, 3.651, 24.446], [0.027, 3.68, 22.489], [0.062, 9.164, 20.352], [3.382, 3.513, 20.295], [7.1, 9.222, 20.338], [8.771, 2.477, 20.784], [7.03, 3.684, 22.495], [7.032, 1.16, 22.696], [8.783, 8.902, 24.459], [7.18, 7.768, 18.911], [3.674, 8.118, 18.893], [7.03, 4.94, 24.078], [7.14, 3.733, 20.392], [3.782, 9.318, 20.495], [7.74, 10.169, 18.241], [8.786, 0.843, 24.507], [0.66, 5.286, 16.755], [1.695, 2.463, 20.911], [1.697, 4.881, 20.325], [10.088, 5.006, 18.424], [7.166, 2.494, 18.838], [3.54, 8.933, 22.5], [7.652, 5.036, 15.678], [8.783, 7.529, 22.987], [0.094, 2.355, 18.828], [10.259, 5.806, 15.067], [8.764, 1.359, 14.81], [8.554, 2.222, 16.725], [9.33, 7.298, 12.332], [1.763, 6.756, 17.377], [2.251, 6.57, 19.386], [2.043, 4.018, 16.474], [8.644, 6.362, 15.291], [3.902, 4.664, 16.902], [6.028, 0.336, 13.515], [3.176, 8.325, 16.821], [6.402, 1.378, 14.691], [1.953, 2.054, 13.078], [0.832, 7.072, 12.183], [8.209, 7.518, 14.16], [3.198, 2.383, 18.714], [4.803, 9.741, 14.153], [10.204, 7.904, 18.815], [2.802, 8.116, 14.887], [5.408, 6.721, 18.8], [8.781, 7.145, 16.862]]}, "structure_after_r2SCAN": {"cell_angstrom": [10.5, 10.5, 30.0], "elements": "O O O O O Si O Si O O O O Si O Si O Si O Si O O O O Si O Si Si Si O Si O O O Si O Si Si O Si Si O O Si O O Si O Si O O O O O O O Si Si O O O O Si O O O O O O Si O O Si O Hf O O O O Hf Hf O O Hf O O Hf O O Hf O Hf O O O O O Hf O Hf O O O O O O O Hf O O O Hf Hf Hf O O Hf O Hf Hf O O O Hf Hf Hf O O O O O O Hf Hf Hf O O Hf O O O O O O Hf O O In O In O In O V In V In O O O O O O O O In O", "tags": "0001011101010110011000000001011011100000001011011100110001011111101111011222212112112211212122221211222212212112211212122211112221121112111112121111111111111111111111", "positions_angstrom": [[1.98, 3.914, 8.25], [7.871, 2.614, 8.368], [5.545, 5.747, 6.872], [5.055, 7.504, 10.446], [4.013, 0.08, 6.292], [1.276, 0.77, 12.499], [3.026, 6.175, 11.01], [1.534, 5.837, 11.56], [9.98, 6.447, 5.49], [6.837, 3.963, 13.19], [4.756, 4.007, 8.64], [5.038, 1.675, 9.738], [0.583, 4.335, 8.98], [6.17, 9.786, 10.561], [3.348, 9.168, 13.776], [0.914, 9.46, 9.23], [7.845, 2.907, 6.753], [9.2, 3.063, 13.391], [2.125, 10.44, 9.815], [8.814, 4.104, 6.232], [8.344, 1.584, 5.918], [6.611, 7.559, 8.549], [1.002, 4.284, 5.836], [5.262, 9.753, 6.908], [1.362, 9.98, 6.716], [8.335, 0.04, 6.44], [10.143, 5.045, 6.331], [8.924, 10.584, 11.754], [5.351, 8.254, 6.284], [5.43, 4.39, 12.562], [8.983, 9.09, 11.208], [2.798, 0.661, 8.544], [8.732, 5.605, 12.506], [4.94, 0.371, 10.678], [3.515, 10.053, 10.624], [9.176, 7.733, 6.129], [5.084, 4.227, 7.07], [10.095, 8.07, 7.425], [2.203, 3.553, 6.662], [0.196, 9.522, 7.781], [6.27, 3.27, 6.502], [4.989, 9.603, 8.495], [2.733, 3.387, 12.436], [9.394, 0.018, 7.695], [8.769, 1.11, 10.503], [4.561, 3.213, 10.02], [2.123, 1.965, 6.357], [4.251, 6.944, 11.705], [7.619, 0.17, 12.816], [5.553, 3.992, 11.005], [6.756, 10.362, 6.779], [8.835, 9.25, 5.511], [3.747, 8.108, 12.661], [5.119, 1.078, 12.18], [10.26, 2.956, 9.152], [2.582, 0.539, 6.944], [6.294, 7.138, 7.002], [2.23, 10.159, 13.161], [7.734, 7.048, 6.321], [5.182, 5.991, 12.628], [8.332, 3.597, 10.894], [8.335, 4.075, 12.473], [4.144, 3.634, 13.224], [1.776, 4.666, 12.66], [1.356, 0.846, 10.882], [10.331, 5.324, 7.933], [3.133, 3.155, 10.844], [0.723, 5.154, 10.337], [8.785, 2.556, 9.741], [10.197, 0.454, 12.752], [3.7, 4.014, 6.254], [5.768, 8.571, 9.516], [5.499, 4.316, 16.765], [2.015, 8.592, 23.159], [5.513, 1.908, 24.687], [0.265, 2.222, 22.861], [5.512, 4.716, 24.625], [4.208, 6.174, 19.282], [9.016, 3.341, 23.154], [7.281, 4.582, 17.28], [2.152, 11.306, 20.197], [2.013, 1.909, 24.682], [9.035, 2.295, 19.176], [8.992, 8.792, 21.058], [5.516, 9.969, 24.633], [5.516, 8.593, 23.164], [5.623, 11.345, 20.493], [2.74, 11.214, 17.329], [3.766, 11.257, 24.259], [1.968, 8.913, 21.058], [0.267, 11.259, 24.257], [5.592, 8.784, 20.982], [3.764, 2.223, 22.867], [9.015, 7.156, 24.684], [5.51, 7.155, 24.687], [7.269, 10.001, 22.682], [9.152, 10.066, 17.592], [0.265, 7.475, 22.865], [1.969, 1.974, 18.567], [7.221, 6.124, 18.944], [2.013, 7.155, 24.68], [3.764, 7.476, 22.864], [2.011, 4.716, 24.62], [7.264, 7.476, 22.872], [10.507, 11.346, 18.522], [3.758, 4.745, 22.67], [0.262, 6.005, 24.249], [9.144, 10.837, 15.869], [0.264, 9.996, 22.679], [9.093, 11.38, 20.748], [0.296, 4.76, 20.484], [3.761, 6.006, 24.251], [5.514, 3.341, 23.158], [9.058, 6.034, 20.849], [4.887, 7.669, 16.997], [7.266, 11.259, 24.263], [5.514, 4.019, 21.014], [2.014, 3.34, 23.151], [8.992, 7.432, 19.434], [2.018, 9.967, 24.628], [9.014, 4.717, 24.623], [0.26, 4.747, 22.666], [0.294, 10.19, 20.52], [3.608, 4.509, 20.437], [7.312, 10.248, 20.497], [9.01, 3.506, 20.972], [7.263, 4.75, 22.672], [7.265, 2.226, 22.873], [9.016, 9.968, 24.636], [7.487, 8.815, 18.954], [3.917, 9.16, 19.033], [7.263, 6.006, 24.256], [7.368, 4.768, 20.585], [3.978, 10.344, 20.649], [7.843, 11.219, 18.567], [9.02, 1.91, 24.684], [0.844, 6.343, 16.946], [1.914, 3.513, 21.101], [1.94, 5.904, 20.495], [10.336, 5.994, 18.641], [7.41, 3.522, 19.048], [3.774, 9.999, 22.677], [7.662, 5.998, 15.872], [9.016, 8.595, 23.164], [0.302, 3.332, 18.986], [10.318, 6.384, 15.215], [8.584, 2.083, 15.012], [8.57, 3.154, 16.796], [9.381, 7.459, 12.289], [1.946, 7.811, 17.584], [2.487, 7.602, 19.559], [2.226, 5.066, 16.753], [8.816, 7.171, 15.465], [4.107, 5.732, 17.037], [6.055, 0.488, 13.521], [3.378, 9.297, 16.902], [6.419, 1.59, 14.674], [1.879, 2.162, 13.047], [0.856, 7.148, 12.135], [8.452, 8.094, 14.134], [3.386, 3.306, 18.909], [4.823, 9.897, 14.178], [10.415, 8.885, 19.038], [2.778, 8.545, 15.122], [5.651, 7.759, 18.947], [9.133, 8.018, 16.985]]}, "run_times": ["melt and quench of 2 cells with the learned potential PET-MAD, 64 runs (166 atoms): 2,128 to 5,548 s each on 4 vCPUs (AMD EPYC, Intel Xeon).", "r²SCAN relaxation, 127 runs (166 atoms): 118 to 1,987 s each on 16 vCPUs (AMD EPYC, Intel Xeon).", "HSE06 single point, 4 runs (166 atoms): 522 to 996 s each on 16 vCPUs (AMD EPYC, Intel Xeon)."]}